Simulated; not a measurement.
{"formula": "CaLaON", "space_group": "R3m", "property": "refractive index and optical absorption", "method": {"name": "r²SCAN by independent particles, moved to HSE06's gap, without excitons, local fields, phonons or spin–orbit coupling", "program": "dft", "known_error": "In our tests on 54 crystals with direct gaps over 1.2 eV, it missed the refractive index measured below the gap by 3% on average, while Abbe numbers were about a quarter too high, and absorption near the edge was often only half the measured."}, "notes": ["r²SCAN misplaces the f levels of La, so the transitions from or to them are unreliable.", "The onsets share the error of HSE06's gap. In our tests on 150 semiconductors to which it gave 1 to 4 eV, HSE06 missed the measured gap by 0.3 eV on average, and was up to about 1 eV too narrow in ionic ones.", "Coordinates of k are in the reciprocal axes of the conventional cell.", "The remaining notes are on the crystal's structure and ground state.", "The gap in r²SCAN is typically 20 to 30% too narrow, by our tests."], "values": {"refractive_index_at_long_wavelengths": 2.27, "electronic_permittivity": 5.15, "refractive_index_at_589_nm": 2.39, "refractive_index_at_589_nm_by_polarisation": {"across c": 2.44, "along c": 2.3}, "birefringence_at_long_wavelengths": 0.107, "birefringence_at_589_nm": 0.135, "abbe_number": 12, "onset_of_direct_absorption_at_1_per_μm_eV": 2.91, "onset_above_band_gap_eV": 0.01, "onset_of_direct_absorption_at_10_per_μm_eV": 3.39, "direct_absorption_at_589_nm_per_μm": 0, "efficiency_of_an_ideal_solar_cell_0.5_μm_thick_by_direct_absorption_percent": 5.6}, "structure": {"cell": {"a": 3.627, "c": 17.436}, "sites": [["Ca", "3a", 0, 0, 0], ["La", "3a", 0, 0, 0.4957], ["O", "3a", 0, 0, 0.2551], ["N", "3a", 0, 0, 0.7559]], "relaxed_in": "r²SCAN", "starting_structure": "a calculated one from the Alexandria database"}, "ground_state": {"method": "r²SCAN", "program": "dft", "energy_above_hull_meV_per_atom": 71, "magnetic_order": "none"}, "notes_on_the_results": {"notes": ["Every transition is moved up by 0.73 eV, which makes the least direct gap 2.90 eV, as in HSE06. That is also its band gap.", "The transition across r²SCAN's least direct gap, at the zone-boundary point k = (0, 0.5, 1), is weak: its Kane energy 2|p|²/m is 0.44 eV, as a mean over polarisations (0.66 across c and 0.00 along c). No transition at that point up to 3.0 eV higher has a mean Kane energy of 1 eV.", "Some polarisation reaches 1 per μm at 2.90 eV, and at 3.04 eV all of them do, a spread of 0.14 eV. By axis, it is first reached at 2.90 eV across c and 3.04 eV along c.", "Up to 10 eV, the mean ε₂, smoothed by 0.1 eV, has peaks of 3.6 at 4.7 eV, 6.1 at 6.1 eV and 8.5 at 9.2 eV.", "Sunlight (AM1.5G) offers 2.5 mA/cm² above the band gap of 2.90 eV, of which a film 500 nm thick on a mirror, with no reflection at its front, absorbs 2.4. With only the radiative loss of a perfect absorber with that gap, a film's efficiency would be 5.6%."]}, "run_times": {"this_property": ["HSE06 single point with band energies (4 atoms, 196 k-points, bands at 3 k-points): 17 s on 16 vCPUs (AMD EPYC).", "r²SCAN single point with independent-particle optics (4 atoms, 256 k-points, 48 bands, k·p interpolation between the k-points): 17 s on 4 vCPUs (AMD EPYC).", "r²SCAN single point with independent-particle optics (4 atoms, 256 k-points, 1 k-point for the optics, 24 empty bands): 8 s on 4 vCPUs (AMD EPYC).", "Together these used 6.2 vCPU-minutes."]}}